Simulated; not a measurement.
{"formula": "CsNaCdCl4", "space_group": "P2_1/m", "property": "refractive index and optical absorption", "method": {"name": "r²SCAN+rVV10 by independent particles, moved to HSE06's gap, without excitons, local fields, phonons or spin–orbit coupling", "program": "dft", "known_error": "In our tests on 54 crystals with direct gaps over 1.2 eV, it missed the refractive index measured below the gap by 3% on average, while Abbe numbers were about a quarter too high, and absorption near the edge was often only half the measured."}, "notes": ["The onsets rest on HSE06's gap, which is too narrow in such halides, and leave out excitons, which lower a real edge and so take back part of that error. In our tests on five, that gap lay from 1.5 eV under the measured edge of absorption to 0.3 above it.", "The remaining notes are on the crystal's structure and ground state.", "The gap of a halide in r²SCAN+rVV10 is typically 25 to 35% too narrow, by our tests."], "structure": {"cell": {"a": 6.704, "b": 7.137, "c": 9.277, "beta": 106.8}, "sites": [["Cs", "2e", 0.233, 0.25, 0.0525], ["Na", "2e", 0.163, 0.25, 0.5203], ["Cd", "2e", 0.7578, 0.25, 0.6701], ["Cl", "2e", 0.5045, 0.25, 0.423], ["Cl", "2e", 0.6477, 0.25, 0.8994], ["Cl", "4f", 0.0299, -0.0013, 0.7062]], "relaxed_in": "r²SCAN+rVV10", "starting_structure": "a calculated one from the Alexandria database"}, "values": {"refractive_index_at_long_wavelengths": 1.65, "electronic_permittivity": 2.72, "refractive_index_at_589_nm": 1.67, "refractive_index_at_589_nm_by_polarisation": {"along b": 1.65, "at 11° from a": 1.67, "at 27° from c": 1.69}, "birefringence_at_long_wavelengths": 0.037, "birefringence_at_589_nm": 0.039, "abbe_number": 41, "onset_of_direct_absorption_at_1_per_μm_eV": 5.32, "onset_above_band_gap_eV": 0.06, "onset_of_direct_absorption_at_10_per_μm_eV": 5.86, "direct_absorption_at_589_nm_per_μm": 0, "efficiency_of_an_ideal_solar_cell_0.5_μm_thick_by_direct_absorption_percent": 0.0}, "ground_state": {"method": "r²SCAN+rVV10", "program": "dft", "energy_above_hull_meV_per_atom": 93, "magnetic_order": "none"}, "notes_on_the_results": {"notes": ["Every transition is moved up by 0.84 eV, which makes the least direct gap 5.26 eV, as in HSE06. That is also its band gap.", "The transition across r²SCAN+rVV10's least direct gap, at Γ, is allowed: its Kane energy 2|p|²/m is 1.63 eV, as a mean over polarisations.", "Some polarisation reaches 1 per μm at 5.27 eV, and at 5.59 eV all of them do, a spread of 0.32 eV. The first polarisation lies along b and the last at 23° from c, 90° apart.", "Up to 12 eV, the mean ε₂, smoothed by 0.1 eV, has peaks of 1.8 at 6.8 eV and 3.4 at 10.1 eV."]}, "run_times": {"this_property": ["HSE06 single point with band energies (14 atoms, 18 k-points, bands at 6 k-points): 13 s on 16 vCPUs (AMD EPYC).", "r²SCAN+rVV10 single point with independent-particle optics (14 atoms, 40 k-points, 141 bands, k·p interpolation between the k-points): 72 s on 4 vCPUs (Intel Xeon).", "r²SCAN+rVV10 single point with independent-particle optics (14 atoms, 40 k-points, 1 k-point for the optics, 36 empty bands): 41 s on 4 vCPUs (Intel Xeon).", "Together these used 11 vCPU-minutes."]}}